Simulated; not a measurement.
{"formula": "C10H12CoN2O6S", "space_group": "C2/c", "property": "electric field gradients and quadrupole couplings", "method": {"name": "r²SCAN+rVV10", "program": "dft", "known_error": "In our tests on 74 crystals, none a known magnet or with a U, 83 quadrupole couplings lay typically 10% from the measured ones, but small ones can be far off, and in four salts with nearly degenerate d orbitals Fe's Mössbauer splittings were mostly 1.6 to 3 times too large."}, "notes": ["The gradients are for atoms at rest. Vzz is the tensor's principal value of largest size. A coupling is the size of eQVzz/h, for the isotope's tabulated quadrupole moment Q (Stone, IAEA, INDC(NDS)-0833, 2021). A site's number counts its element's sites in the structure's order.", "The gradients are those of the magnetic state, whose order, uneven filling of the orbitals or slight distortion can give a site a gradient or an asymmetry that the structure's symmetry forbids. Where it makes a site's atoms differ, the largest is given. An NQR line leaves out the hyperfine field of that order, which would split it.", "Our tests had no ²H, and no ¹⁴N in a molecule. Where water or a CH₃, NH₃ or NH₄ group turns, a measured coupling is an average, and can be far smaller.", "The remaining notes are on the crystal's structure and ground state.", "Without a U, the gap in r²SCAN+rVV10 of a compound with moments on an open d shell can be several times too narrow.", "r²SCAN+rVV10 can choose the wrong magnetic order, or give one to a crystal that really has none."], "caution": "Some of these results are doubtful; see the notes after them.", "values": {"sites": {"N": {"Vzz_1e21_V_per_m2": -7.05, "asymmetry": 0.11, "isotope": "14N", "quadrupole_coupling_size_MHz": 3.48, "highest_NQR_line_MHz": 2.71}, "H1": {"Vzz_1e21_V_per_m2": 2.76, "asymmetry": 0.08, "isotope": "2H", "quadrupole_coupling_size_MHz": 0.191, "highest_NQR_line_MHz": 0.147}, "H2": {"Vzz_1e21_V_per_m2": 3.29, "asymmetry": 0.1, "isotope": "2H", "quadrupole_coupling_size_MHz": 0.228, "highest_NQR_line_MHz": 0.177}, "H3": {"Vzz_1e21_V_per_m2": 3.02, "asymmetry": 0.12, "isotope": "2H", "quadrupole_coupling_size_MHz": 0.209, "highest_NQR_line_MHz": 0.163}, "H4": {"Vzz_1e21_V_per_m2": 2.81, "asymmetry": 0.06, "isotope": "2H", "quadrupole_coupling_size_MHz": 0.194, "highest_NQR_line_MHz": 0.149}, "H5": {"Vzz_1e21_V_per_m2": 2.82, "asymmetry": 0.07, "isotope": "2H", "quadrupole_coupling_size_MHz": 0.195, "highest_NQR_line_MHz": 0.149}, "H6": {"Vzz_1e21_V_per_m2": 2.89, "asymmetry": 0.04, "isotope": "2H", "quadrupole_coupling_size_MHz": 0.199, "highest_NQR_line_MHz": 0.152}, "Co": {"Vzz_1e21_V_per_m2": 13.6, "asymmetry": 0.38, "Vzz_axis": "at 71° to its shortest bond (to N)", "isotope": "59Co", "quadrupole_coupling_size_MHz": 138, "highest_NQR_line_MHz": 29.1}, "C1": {"Vzz_1e21_V_per_m2": 2.34, "asymmetry": 0.89}, "C2": {"Vzz_1e21_V_per_m2": 3.2, "asymmetry": 0.21}, "C3": {"Vzz_1e21_V_per_m2": 2.92, "asymmetry": 0.85}, "C4": {"Vzz_1e21_V_per_m2": 3.75, "asymmetry": 0.07}, "C5": {"Vzz_1e21_V_per_m2": 3.32, "asymmetry": 0.09}, "O1": {"Vzz_1e21_V_per_m2": 14.0, "asymmetry": 0.1, "isotope": "17O", "quadrupole_coupling_size_MHz": 8.65, "highest_NQR_line_MHz": 2.59}, "O2": {"Vzz_1e21_V_per_m2": 13.5, "asymmetry": 0.1, "isotope": "17O", "quadrupole_coupling_size_MHz": 8.33, "highest_NQR_line_MHz": 2.49}, "O3": {"Vzz_1e21_V_per_m2": -11.7, "asymmetry": 0.77, "isotope": "17O", "quadrupole_coupling_size_MHz": 7.24, "highest_NQR_line_MHz": 1.99}, "S": {"Vzz_1e21_V_per_m2": -0.81, "asymmetry": 0.34, "isotope": "33S", "quadrupole_coupling_size_MHz": 1.35, "highest_NQR_line_MHz": 0.689}}}, "structure": {"cell": {"a": 15.221, "b": 12.656, "c": 6.563, "beta": 104.83}, "sites": [["N", "8f", 0.0878, 0.1465, 0.2707], ["H", "8f", 0.0693, 0.1189, 0.7696], ["H", "8f", 0.0881, 0.458, 0.3083], ["H", "8f", 0.0986, 0.3968, 0.1113], ["H", "8f", 0.2043, 0.2336, 0.3025], ["H", "8f", 0.1944, 0.4232, 0.6667], ["H", "8f", 0.2357, 0.1037, 0.8197], ["Co", "4e", 0, 0.2727, 0.25], ["C", "8f", 0.0495, 0.0501, 0.2631], ["C", "8f", 0.1011, 0.0419, 0.7794], ["C", "8f", 0.1776, 0.1539, 0.2967], ["C", "8f", 0.1941, 0.0333, 0.8064], ["C", "8f", 0.2335, 0.0662, 0.3156], ["O", "8f", 0.0238, 0.2735, 0.5883], ["O", "8f", 0.0788, 0.4092, 0.8527], ["O", "8f", 0.0991, 0.3866, 0.2611], ["S", "4e", 0, 0.6587, 0.25]], "relaxed_in": "r²SCAN+rVV10", "starting_structure": "a measured one from the Crystallography Open Database"}, "ground_state": {"method": "r²SCAN+rVV10", "program": "dft", "energy_above_hull_meV_per_atom": 180, "magnetic_order": "antiferromagnetic"}, "notes_on_the_results": {"notes": ["By Löwdin's projections, Co's d orbitals hold 7.24 electrons, and dxy + dx²−y² − (dxz + dyz)/2 − dz² is +0.37, with z along the axis of Vzz. These counts move charge from anions to cations, so they compare only between sites with like neighbours, and to about 0.03 electron. A positive imbalance makes Vzz more positive, but uneven p orbitals, which aren't counted, often outweigh it.", "Where the asymmetry is near 1, Vzz's sign and axis say little."]}, "run_times": {"this_property": ["r²SCAN+rVV10 single point with electric field gradients (128 atoms, 48 k-points, spin-polarised): 5.1 min on 16 vCPUs (AMD EPYC).", "r²SCAN+rVV10 single point (128 atoms, 48 k-points, spin-polarised): 7.1 min on 16 vCPUs (AMD EPYC).", "Together these used 3.3 vCPU-hours."]}}